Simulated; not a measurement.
{"material": "amorphous La₆₈Al₂₁Si₁₁ oxide", "family": "amorphous high-κ oxides", "design": {"base": "La", "second": "Si", "second_percent": 11, "third": "Al", "third_percent": 21, "fourth": null, "fourth_percent": 0, "nitrogen": 0}, "nominal_atomic_percent": {"Al": 8.22, "La": 26.61, "O": 60.86, "Si": 4.31}, "method": "One cell of this glass, which learned potentials quenched from the melt and DFT then relaxed. One cell's values scatter about the glass's. Springs kept the hot anions from pairing. So fast a quench leaves more disorder than a real glass has, and the composition may really crystallise or unmix. VASP then calculated the cells in r²SCAN+rVV10 at one k-point, without spin. A cell counts as relaxed if no force is over 0.15 eV/Å. A learned potential proposes how the ions follow a strain or a field, and directions in which it slides are pinned. That can leave one cell's modulus a fifth too high. The moduli are Voigt's averages, an upper bound. Neighbours are counted within 1.32 times the cation's usual distance to its three nearest anions, and their means are over the cations. The mean bond length averages each kind of bond's median. The formation energy is from the elements' crystals and molecules, whose runs had their own cutoff and k-meshes, with no correction. The electrons' responses are plain r²SCAN's. The spectrum is of independent electrons on a finer mesh, with the empty bands raised by HSE06's shift. Tauc's line is fitted where α is 30,000 to 200,000 per cm, and no gap is given where it ends well below the cells' lowest transitions. The index is at 633 nm, from ε∞ in a finite field, with that spectrum's dispersion.", "check_against_measurements": {"summary": "Against measurements on dense films and bulk glasses of oxides and oxynitrides, this method's mean error, and its root-mean-square error in a change, were: density 1% low and 5% (45 cases); Young's modulus 18% low and 21% (29 cases); index 1% high and 3% (34 cases); dielectric constant κ 3% low and 37% (76 cases); Tauc gap 13% low and 23% (31 cases, and 1 with no value). Over amorphous materials of all sorts, they were 1% high and 2% for 50 bond lengths, and 1% high and 13% for 53 coordination numbers. No formation energy or thermal conductivity was compared.", "properties": {"density": {"bar": "met", "least_change_taken_as_resolved": "12%"}, "Young's modulus": {"bar": "missed, with an error in a change of 21% (23% among films), against a bar of 11% and 64% for predicting no change", "least_change_taken_as_resolved": "26%"}, "refractive index": {"bar": "missed, with an error in a change of 4.1% among films, against a bar of 3.5% and 19% for predicting no change", "least_change_taken_as_resolved": "7%"}, "dielectric constant κ": {"bar": "missed, with an error in a change of 37% (45% among films), against a bar of 15% and 90% for predicting no change", "least_change_taken_as_resolved": "57%"}, "Tauc gap": {"bar": "missed, with an error in a change of 23%, against a bar of 9% and 39% for predicting no change", "least_change_taken_as_resolved": "26%"}, "mean bond length": {"bar": "missed, with an error in a change of 2.7% among films, against a bar of 2% and 22% for predicting no change", "least_change_taken_as_resolved": "4%"}, "mean coordination number": {"bar": "missed, with an error in a change of 13% (15% among films), against a bar of 10% and 69% for predicting no change", "least_change_taken_as_resolved": "17%"}}}, "known_limit": "In the comparison with measurements, five of nine films with much La or Zr had a calculated κ of 1.6 to 1.8 times the measured one, though two of LaLuO₃ had a third too little. So a rise in κ that comes from adding either may not be real.", "atoms_in_the_cell": {"Al": 8, "La": 26, "O": 59, "Si": 4}, "density_g_per_cm3": 5.368, "youngs_modulus_gpa": 83.323, "mean_coordination": 5.842, "mean_bond_length_angstrom": 2.325, "formation_energy_ev_per_atom": -3.559, "static_dielectric_constant": 19.496, "refractive_index": 1.937, "tauc_gap_ev": 5.454, "bulk_modulus_gpa": 84.34, "shear_modulus_gpa": 31.199, "electronic_dielectric_constant": 3.655, "hse06_gap_between_levels_at_gamma_ev": 5.028, "failures": [], "structure_from_the_learned_potential": {"cubic_cell_side_angstrom": 11.472, "positions_angstrom": {"Al": [[10.369, 6.78, 1.395], [8.382, 6.965, 10.182], [0.795, 8.58, 7.955], [8.675, 9.216, 0.832], [5.309, 8.553, 7.138], [0.298, 4.533, 0.09], [3.872, 1.029, 10.851], [0.15, 9.365, 2.681]], "La": [[3.373, 3.933, 0.555], [5.019, 5.422, 3.743], [2.46, 7.386, 1.287], [8.549, 7.252, 4.033], [7.103, 5.911, 7.353], [5.262, 8.033, 10.255], [9.957, 1.886, 7.12], [8.953, 0.195, 3.067], [8.727, 9.402, 7.593], [1.412, 2.269, 9.119], [6.227, 1.898, 8.586], [10.851, 5.715, 6.73], [5.75, 8.765, 2.277], [2.882, 5.722, 8.703], [2.944, 10.97, 2.231], [0.847, 0.067, 4.982], [3.068, 10.71, 7.885], [10.378, 3.579, 3.602], [2.373, 7.881, 5.167], [7.277, 3.007, 5.284], [7.52, 4.884, 1.21], [5.392, 11.114, 5.28], [5.811, 1.81, 2.406], [3.246, 2.623, 5.874], [0.398, 10.304, 10.514], [9.439, 1.285, 10.92]], "O": [[7.38, 0.628, 0.834], [6.967, 5.679, 5.126], [3.032, 5.325, 5.174], [6.245, 3.815, 7.333], [7.816, 1.254, 6.977], [7.727, 8.024, 8.973], [1.648, 9.408, 3.64], [1.512, 1.184, 7.033], [1.555, 4.341, 10.387], [4.062, 2.597, 10.088], [9.487, 5.594, 2.344], [3.167, 0.4, 4.609], [10.141, 4.068, 11.033], [9.508, 4.072, 5.781], [5.092, 3.045, 4.361], [5.002, 6.936, 7.846], [4.042, 9.154, 6.089], [9.23, 7.586, 0.188], [7.034, 9.553, 0.052], [1.355, 3.374, 4.403], [9.255, 7.328, 6.346], [5.146, 10.884, 2.904], [0.438, 1.226, 11.402], [1.204, 9.607, 6.573], [8.146, 9.216, 2.519], [5.383, 4.095, 1.655], [4.096, 8.917, 0.691], [9.785, 10.476, 0.424], [0.757, 3.392, 1.38], [0.518, 5.831, 4.503], [2.508, 5.181, 2.647], [10.826, 3.84, 8.433], [2.555, 0.236, 10.004], [10.699, 0.705, 9.047], [10.691, 7.918, 2.624], [6.785, 8.897, 6.234], [5.09, 9.574, 8.544], [1.254, 6.954, 7.411], [7.051, 0.834, 4.221], [1.941, 8.998, 9.221], [10.226, 1.47, 4.815], [1.106, 0.94, 2.562], [6.78, 6.616, 2.538], [5.299, 0.04, 10.749], [7.7, 0.03, 9.767], [10.224, 1.84, 1.795], [3.699, 1.491, 1.08], [7.941, 3.183, 2.923], [1.058, 9.471, 1.133], [4.661, 0.992, 7.088], [3.629, 6.243, 11.001], [6.922, 6.246, 10.795], [8.473, 3.069, 9.349], [3.955, 7.559, 3.254], [10.702, 8.909, 8.656], [2.476, 3.835, 7.739], [10.657, 10.389, 3.699], [0.3, 6.189, 0.595], [9.201, 5.725, 9.166]], "Si": [[0.356, 1.785, 1.438], [6.827, 11.148, 11.083], [9.633, 4.179, 9.481], [1.827, 4.903, 4.127]]}}, "structure_relaxed_by_dft": {"cubic_cell_side_angstrom": 11.474, "positions_angstrom": {"Al": [[10.397, 6.756, 1.343], [8.345, 6.972, 10.194], [0.686, 8.639, 7.896], [8.694, 9.193, 0.863], [5.325, 8.606, 7.194], [0.311, 4.524, 0.084], [3.877, 1.04, 10.85], [0.164, 9.353, 2.634]], "La": [[3.399, 3.953, 0.519], [5.029, 5.401, 3.715], [2.461, 7.42, 1.311], [8.647, 7.181, 4.009], [7.185, 6.025, 7.298], [5.266, 8.027, 10.294], [9.967, 1.811, 7.087], [8.979, 0.176, 3.066], [8.469, 9.899, 7.985], [1.401, 2.297, 9.094], [6.223, 1.941, 8.617], [10.92, 5.584, 6.693], [5.786, 8.748, 2.333], [2.846, 5.782, 8.697], [2.983, 10.965, 2.238], [0.849, 0.033, 4.948], [3.046, 10.715, 7.869], [10.409, 3.546, 3.56], [2.416, 7.888, 5.177], [7.301, 3.029, 5.289], [7.546, 4.864, 1.196], [5.456, 11.151, 5.326], [5.808, 1.809, 2.428], [3.207, 2.63, 5.847], [0.38, 10.335, 10.482], [9.431, 1.304, 10.947]], "O": [[7.386, 0.658, 0.844], [6.937, 5.619, 5.099], [3.03, 5.323, 5.152], [6.463, 3.812, 7.377], [7.839, 0.977, 7.081], [7.665, 8.083, 9.057], [1.672, 9.344, 3.578], [1.382, 1.23, 6.998], [1.558, 4.324, 10.368], [4.139, 2.601, 10.088], [9.551, 5.541, 2.294], [3.164, 0.402, 4.626], [10.147, 4.068, 11.053], [9.555, 3.951, 5.722], [5.099, 3.03, 4.381], [5.004, 6.977, 7.853], [4.073, 9.184, 6.111], [9.234, 7.575, 0.18], [7.034, 9.545, 0.122], [1.357, 3.383, 4.358], [9.254, 6.979, 6.222], [5.178, 10.88, 2.943], [0.436, 1.26, 11.353], [1.223, 9.619, 6.519], [8.172, 9.22, 2.551], [5.393, 4.075, 1.638], [4.119, 8.914, 0.744], [9.772, 10.474, 0.415], [0.781, 3.39, 1.379], [0.53, 5.85, 4.434], [2.543, 5.182, 2.602], [10.747, 3.772, 8.447], [2.56, 0.282, 9.966], [10.594, 0.659, 9.051], [10.702, 7.914, 2.554], [6.824, 9.039, 6.362], [5.076, 9.627, 8.595], [1.186, 6.998, 7.412], [7.085, 0.848, 4.238], [1.854, 9.044, 9.167], [10.239, 1.406, 4.791], [1.116, 0.907, 2.522], [6.814, 6.599, 2.531], [5.285, 0.024, 10.814], [7.674, 11.432, 9.802], [10.242, 1.825, 1.776], [3.674, 1.505, 1.071], [7.938, 3.182, 2.92], [1.068, 9.486, 1.088], [4.645, 1.045, 7.108], [3.594, 6.28, 10.972], [6.895, 6.26, 10.851], [8.403, 3.044, 9.485], [3.989, 7.554, 3.3], [10.61, 9.102, 8.566], [2.464, 3.869, 7.723], [10.682, 10.358, 3.67], [0.343, 6.192, 0.551], [9.137, 5.705, 9.187]], "Si": [[0.379, 1.782, 1.408], [6.808, 11.129, 11.149], [9.575, 4.162, 9.515], [1.837, 4.916, 4.078]]}}, "run_times": ["melt and quench on the learned potential PET-MAD-S 1.6 (with VASP's single points, to correct its pressure), 6 runs (97 to 100 atoms): 3,851 to 13,198 s each on 4 vCPUs (AMD EPYC, Intel Xeon).", "r²SCAN+rVV10 relaxation in VASP, 6 runs (97 to 100 atoms): 477 to 3,428 s each on 16 vCPUs (AMD EPYC, Intel Xeon).", "r²SCAN response to a field in VASP, 4 runs (97 to 100 atoms): 2,105 to 3,480 s each on 16 vCPUs (AMD EPYC, Intel Xeon).", "r²SCAN+rVV10 force constants in VASP, 4 runs (97 to 100 atoms): 1,019 to 1,586 s each on 16 vCPUs (AMD EPYC).", "r²SCAN+rVV10 elastic constants in VASP, 6 runs (97 to 100 atoms): 1,493 to 2,544 s each on 16 vCPUs (AMD EPYC, Intel Xeon).", "HSE06 levels in VASP, 4 runs (97 to 100 atoms): 264 to 482 s each on 16 vCPUs (AMD EPYC, Intel Xeon).", "r²SCAN optical spectrum in VASP, 4 runs (97 to 100 atoms): 1,035 to 2,237 s each on 16 vCPUs (AMD EPYC, Intel Xeon)."]}